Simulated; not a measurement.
{"formula": "Zr3TiSi4", "space_group": "Pm", "property": "band gap", "method": {"name": "HSE06, without phonons or spin–orbit coupling", "program": "dft", "known_error": "In our tests HSE06 closed several narrow gaps, of up to 0.3 eV, and an optical one of 0.75 eV. A zero can also be false where the real crystal has a lower symmetry."}, "values": {"band_gap_eV": 0.0}, "structure": {"cell": {"a": 5.249, "b": 3.753, "c": 6.898, "beta": 90.56}, "sites": [["Zr", "1a", 0, 0, 0], ["Zr", "1a", 0.2469, 0, 0.4979], ["Zr", "1b", 0.4998, 0.5, 0.8504], ["Ti", "1b", 0.7502, 0.5, 0.3502], ["Si", "1a", 0.52, 0, 0.1416], ["Si", "1a", 0.7358, 0, 0.6203], ["Si", "1b", 0.0071, 0.5, 0.7129], ["Si", "1b", 0.2367, 0.5, 0.2203]], "relaxed_in": "r²SCAN", "starting_structure": "a calculated one from the Open Quantum Materials Database"}, "ground_state": {"method": "r²SCAN", "program": "dft", "energy_above_hull_meV_per_atom": 25, "band_gap_eV": 0.0, "magnetic_order": "none"}, "notes_on_the_results": {"notes": ["The valence and conduction bands overlap, by at least 0.62 eV."]}, "run_times": {"this_property": ["HSE06 single point with band energies (8 atoms, 120 k-points, bands at 14 k-points): 28 s on 16 vCPUs (AMD EPYC)."]}}